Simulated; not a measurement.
{"material": "amorphous SiO₂/largely crystalline HfO₂ with an oxide layer of 75% Lu and 25% Ba", "family": "dipole layers between amorphous silica and largely crystalline hafnia", "design": {"dopant": "Lu", "codopant": "Ba", "share": 25}, "added_cations_1e14_per_cm2": {"Ba": 1.81, "Lu": 5.44}, "method": "Learned potentials made this structure. NEP89 quenched the two films, and PET-MAD relaxed them, and then, with every mass set to 25 u, melted the middle of the stack at 5000 K, held it at 3200 K for 4.5 ps, cooled it to 1400 K in 9 ps and then to 100 K, and relaxed it. r²SCAN at 500 eV (PAW, Γ point, dipole correction) then relaxed it for up to 12 steps, towards 0.12 eV/Å. Atoms tagged 0 stayed where the potentials put them, and those tagged 2 moved as one body. The undoped stacks' and crystalline oxides' values were calculated beforehand in the DFT code, with the same PAW files. A threshold shift is the vacuum step of a blank, which is the same stack with a layer of HfO₂, less this stack's.", "check_against_measurements": "This method missed its check: for six elements, differences between mean shifts were 0.32 V off, where 0.25 was allowed and predicting no change gives 0.44. That supports a large change's direction, and not its size. The other quantities are unchecked. No measured shift was compared for Ba. No measured shift was compared for Lu.", "limits": "There is no silicon channel, gate metal or fixed charge, and the layer was put at the interface by hand. The potentials have no explicit long-range electrostatics. PET-MAD's energies favour large dipoles more than r²SCAN's do, so it probably exaggerates differences between layers. The slab's free faces can set its gap. The melt's height is fixed by an assumed volume for each oxide, which the added thickness mostly repeats.", "note": "This is one small glass. Its step scatters from glass to glass by 0.6 to 1.2 V, depending on the layer, so only the mean of many is a prediction. A state's shares are as the DFT code divides it among the atoms, and another division would give other shares.", "zero_of_the_shifts": "The blank only adds HfO₂ to HfO₂, which should shift nothing, yet its vacuum step lies 0.26 ± 0.05 V from that of the stack with no layer, for an unknown cause. So the zero of these shifts is unsure by about that much, and those from the blank were mostly more negative than the measured ones.", "threshold_shift_of_all_cells_V": {"mean": -0.548, "standard_error": 0.073, "cells": 128, "mean_from_the_stack_with_no_layer": -0.284}, "r2SCAN": {"vacuum_step_hafnia_less_silica_eV": -1.831, "slab_gap_eV": 2.941, "highest_filled_state_shares": {"O": 0.94, "Si": 0.04, "Hf": 0.0, "Ba": 0.01, "Lu": 0.01}, "lowest_empty_state_shares": {"O": 0.4, "Si": 0.0, "Hf": 0.6, "Ba": 0.0, "Lu": 0.0}, "threshold_shift_V": 0.212, "largest_force_left_eV_per_angstrom": 0.154, "dopants": {"Ba": {"effective_coordination_number": 5.98, "oxygen_bond_angstrom": 2.687, "share_of_its_oxygens_on_Si": 1.0, "share_of_its_oxygens_on_Hf": 0.17}, "Lu": {"effective_coordination_number": 5.16, "oxygen_bond_angstrom": 2.189, "share_of_its_oxygens_on_Si": 0.59, "share_of_its_oxygens_on_Hf": 0.56}}, "Si_O_Si_bridges": 37, "oxygens_on_one_Si": 22, "O_O_bonds": 0}, "structure_from_the_learned_potentials": {"cell_angstrom": [10.5, 10.5, 30.0], "elements": "O O O O O O Si Si O Si Si O Si Si O O O Si O O O O O Si O Si O O O O O O Si O O Si Si Si O Si O O O O Si O O O Si O O Si Si Si O Si O O O Si O Si O O O Si O O O Si O O O Hf O Hf O O Hf O O O O O Hf Hf O O O O O O Hf O Hf O O O O Hf O O O O O O Hf Hf Hf Hf O O Hf O O O Hf Hf O O O Hf O O O Hf Hf Hf O Hf O O O Hf Hf O O Hf O O O O O Hf O O O O Ba Lu O Lu O O Lu Lu Ba O Lu O O O Lu", "tags": "0100101101011100000011111000011001011101100101010000111000100011111111112112211222121222121121121111222111121211222221222121222221211211121121111111111111111111111", "positions_angstrom": [[6.141, 8.973, 7.739], [6.559, 9.166, 15.945], [9.391, 1.949, 9.499], [10.166, 5.298, 6.693], [0.846, 7.877, 10.444], [6.963, 2.756, 8.851], [8.349, 3.197, 9.599], [9.636, 2.431, 15.901], [1.742, 6.793, 5.921], [4.827, 9.118, 10.909], [8.683, 5.002, 7.299], [8.576, 0.51, 11.534], [6.522, 3.665, 11.796], [3.867, 4.632, 15.974], [5.403, 3.307, 6.894], [3.148, 7.397, 8.098], [1.824, 9.548, 8.422], [3.17, 6.574, 6.693], [3.683, 3.306, 8.871], [4.172, 9.455, 9.488], [5.165, 7.499, 10.786], [6.598, 4.329, 13.275], [8.8, 7.998, 11.395], [3.686, 3.596, 10.528], [5.131, 3.109, 11.102], [0.199, 6.823, 6.443], [8.494, 9.266, 7.015], [4.538, 7.1, 5.964], [6.724, 8.22, 5.444], [2.507, 3.114, 11.48], [0.01, 2.374, 14.497], [7.877, 6.436, 7.078], [0.592, 8.653, 9.009], [3.77, 5.275, 10.738], [10.077, 9.801, 9.492], [9.022, 0.413, 9.967], [10.324, 8.091, 11.777], [5.607, 7.764, 16.019], [7.638, 0.006, 9.253], [7.121, 0.451, 12.256], [5.523, 4.634, 16.089], [3.407, 5.007, 6.944], [8.854, 4.558, 8.872], [0.872, 7.07, 15.437], [5.357, 8.448, 6.382], [6.418, 5.308, 11.116], [4.016, 9.436, 6.724], [8.055, 8.071, 19.877], [8.147, 7.855, 6.233], [7.968, 3.675, 6.613], [6.979, 1.038, 6.906], [7.304, 10.127, 7.726], [3.403, 9.999, 13.55], [5.214, 5.93, 10.283], [6.586, 1.922, 12.702], [4.506, 4.257, 7.86], [0.11, 7.644, 7.845], [5.345, 5.358, 8.774], [7.359, 10.186, 13.703], [3.329, 9.028, 8.172], [9.567, 7.525, 5.465], [6.842, 2.643, 7.241], [7.998, 3.39, 11.143], [4.808, 10.497, 14.209], [0.258, 9.389, 12.637], [6.265, 10.359, 14.906], [2.358, 0.75, 13.6], [0.121, 6.821, 12.858], [6.074, 10.019, 11.394], [0.25, 6.05, 14.293], [1.302, 4.889, 13.957], [9.454, 0.777, 16.086], [10.336, 3.45, 24.555], [10.38, 9.996, 17.451], [0.197, 7.393, 20.43], [10.334, 10.14, 23.029], [5.084, 9.022, 22.742], [6.788, 5.618, 20.771], [4.908, 6.683, 20.429], [5.084, 6.3, 22.543], [5.085, 3.77, 22.733], [6.832, 3.451, 24.552], [4.881, 5.522, 18.824], [8.584, 9.025, 22.736], [5.061, 0.068, 20.195], [6.834, 4.889, 23.023], [10.337, 6.256, 24.494], [10.332, 1.007, 24.506], [8.347, 2.618, 19.167], [1.583, 9.02, 22.738], [10.26, 4.909, 20.891], [2.874, 7.404, 20.219], [1.583, 7.548, 24.126], [3.045, 10.129, 20.87], [3.906, 3.675, 19.065], [8.585, 3.775, 22.74], [1.293, 8.325, 18.031], [8.089, 3.031, 16.138], [6.585, 7.022, 17.115], [2.434, 8.088, 16.256], [5.092, 1.049, 22.545], [8.584, 6.302, 22.54], [3.331, 8.696, 24.556], [6.924, 0.161, 20.926], [2.867, 8.73, 14.376], [1.178, 9.828, 15.956], [7.171, 1.711, 17.713], [1.584, 2.301, 24.131], [8.682, 6.409, 20.447], [5.084, 7.549, 24.129], [0.859, 5.474, 18.48], [8.768, 5.362, 18.591], [10.336, 4.887, 23.023], [3.335, 6.253, 24.498], [1.589, 6.297, 22.54], [10.332, 8.697, 24.553], [3.334, 10.134, 23.028], [1.464, 8.876, 20.026], [6.833, 6.257, 24.497], [6.834, 8.698, 24.555], [8.585, 1.055, 22.545], [1.801, 1.475, 20.41], [1.586, 3.768, 22.736], [3.264, 3.796, 17.225], [3.335, 3.448, 24.553], [3.335, 4.886, 23.023], [8.583, 7.552, 24.125], [5.086, 2.303, 24.127], [3.337, 1.006, 24.498], [8.827, 0.941, 20.416], [1.58, 1.048, 22.548], [5.325, 8.557, 19.817], [8.568, 0.173, 18.531], [6.834, 10.14, 23.03], [10.218, 3.713, 19.028], [10.395, 10.153, 20.928], [6.39, 1.195, 15.798], [8.585, 2.302, 24.132], [5.905, 0.29, 18.412], [10.395, 2.229, 20.504], [6.839, 1.008, 24.505], [1.838, 3.394, 19.6], [9.18, 8.446, 17.254], [1.567, 5.797, 20.317], [10.46, 3.011, 17.174], [4.317, 8.352, 16.826], [3.461, 4.983, 20.852], [3.244, 6.104, 15.844], [7.605, 6.748, 13.133], [2.014, 2.986, 13.524], [9.382, 5.703, 15.096], [7.153, 8.883, 18.25], [3.779, 3.658, 14.605], [5.822, 3.041, 18.312], [6.033, 3.06, 14.73], [10.029, 6.532, 17.086], [3.328, 6.517, 13.096], [3.86, 1.815, 19.916], [0.328, 0.149, 14.216], [5.47, 7.267, 14.524], [3.701, 9.321, 12.075], [1.238, 0.254, 18.903], [6.702, 5.014, 17.85]]}, "structure_after_r2SCAN": {"cell_angstrom": [10.5, 10.5, 30.0], "elements": "O O O O O O Si Si O Si Si O Si Si O O O Si O O O O O Si O Si O O O O O O Si O O Si Si Si O Si O O O O Si O O O Si O O Si Si Si O Si O O O Si O Si O O O Si O O O Si O O O Hf O Hf O O Hf O O O O O Hf Hf O O O O O O Hf O Hf O O O O Hf O O O O O O Hf Hf Hf Hf O O Hf O O O Hf Hf O O O Hf O O O Hf Hf Hf O Hf O O O Hf Hf O O Hf O O O O O Hf O O O O Ba Lu O Lu O O Lu Lu Ba O Lu O O O Lu", "tags": "0100101101011100000011111000011001011101100101010000111000100011111111112112211222121222121121121111222111121211222221222121222221211211121121111111111111111111111", "positions_angstrom": [[6.141, 8.973, 7.739], [6.646, 8.662, 15.924], [9.391, 1.949, 9.499], [10.166, 5.298, 6.693], [0.859, 7.783, 10.376], [6.963, 2.756, 8.851], [8.352, 3.19, 9.592], [9.692, 1.927, 15.87], [1.742, 6.793, 5.921], [4.796, 9.017, 10.892], [8.683, 5.002, 7.299], [8.607, 0.352, 11.551], [6.532, 3.809, 11.708], [3.945, 4.104, 15.97], [5.403, 3.307, 6.894], [3.148, 7.397, 8.098], [1.824, 9.548, 8.422], [3.17, 6.574, 6.693], [3.683, 3.306, 8.871], [4.172, 9.455, 9.488], [5.054, 7.421, 10.715], [6.592, 4.137, 13.265], [8.819, 7.69, 11.331], [3.754, 3.455, 10.523], [5.243, 3.034, 11.079], [0.199, 6.823, 6.443], [8.494, 9.266, 7.015], [4.538, 7.1, 5.964], [6.724, 8.22, 5.444], [2.643, 2.834, 11.463], [0.055, 1.933, 14.476], [7.877, 6.436, 7.078], [0.592, 8.653, 9.009], [3.783, 5.126, 10.748], [10.077, 9.801, 9.492], [9.021, 0.398, 9.975], [10.342, 7.791, 11.711], [5.65, 7.29, 16.035], [7.638, 0.006, 9.253], [7.175, 0.11, 12.299], [5.588, 4.107, 16.119], [3.407, 5.007, 6.944], [8.854, 4.558, 8.872], [0.97, 6.571, 15.334], [5.357, 8.448, 6.382], [6.397, 5.363, 11.132], [4.016, 9.436, 6.724], [8.196, 7.468, 19.854], [8.147, 7.855, 6.233], [7.968, 3.675, 6.613], [6.979, 1.038, 6.906], [7.304, 10.127, 7.726], [3.448, 9.6, 13.6], [5.156, 5.894, 10.268], [6.588, 1.463, 12.893], [4.506, 4.257, 7.86], [0.11, 7.644, 7.845], [5.345, 5.358, 8.774], [7.424, 9.672, 13.665], [3.329, 9.028, 8.172], [9.567, 7.525, 5.465], [6.842, 2.643, 7.241], [7.984, 3.366, 11.147], [4.868, 9.976, 14.272], [0.243, 9.042, 12.643], [6.348, 9.88, 14.892], [2.42, 0.356, 13.714], [0.145, 6.477, 12.759], [6.123, 9.783, 11.361], [0.301, 5.63, 14.151], [1.338, 4.469, 13.789], [9.512, 0.273, 16.069], [10.413, 2.742, 24.496], [10.416, 9.406, 17.414], [0.281, 6.732, 20.403], [10.412, 9.433, 22.971], [5.162, 8.314, 22.683], [6.854, 5.008, 20.622], [4.958, 6.048, 20.375], [5.161, 5.592, 22.484], [5.162, 3.063, 22.674], [6.91, 2.743, 24.493], [4.869, 4.913, 18.777], [8.662, 8.318, 22.678], [5.133, -0.568, 20.148], [6.912, 4.181, 22.964], [10.414, 5.549, 24.436], [10.41, 0.299, 24.448], [8.427, 2.002, 19.166], [1.661, 8.313, 22.679], [10.337, 4.25, 20.846], [2.942, 6.758, 20.179], [1.661, 6.84, 24.068], [3.114, 9.462, 20.814], [3.965, 3.029, 18.997], [8.663, 3.068, 22.682], [1.305, 7.688, 17.975], [8.167, 2.553, 16.101], [6.593, 6.5, 17.13], [2.491, 7.58, 16.216], [5.169, 0.342, 22.487], [8.662, 5.595, 22.481], [3.409, 7.989, 24.498], [7.006, -0.525, 20.872], [2.911, 8.275, 14.334], [1.231, 9.301, 15.954], [7.226, 1.142, 17.686], [1.662, 1.594, 24.072], [8.774, 5.779, 20.38], [5.161, 6.842, 24.07], [0.952, 4.845, 18.444], [8.865, 4.771, 18.53], [10.414, 4.179, 22.964], [3.412, 5.546, 24.44], [1.666, 5.59, 22.482], [10.41, 7.99, 24.495], [3.412, 9.427, 22.97], [1.524, 8.216, 19.966], [6.911, 5.549, 24.439], [6.912, 7.991, 24.496], [8.663, 0.347, 22.487], [1.878, 0.815, 20.354], [1.664, 3.06, 22.678], [3.337, 3.181, 17.162], [3.413, 2.74, 24.495], [3.413, 4.179, 22.965], [8.661, 6.845, 24.066], [5.163, 1.595, 24.069], [3.414, 0.298, 24.439], [8.903, 0.305, 20.371], [1.658, 0.34, 22.49], [5.414, 7.918, 19.779], [8.644, -0.418, 18.478], [6.912, 9.433, 22.972], [10.293, 3.075, 19.004], [10.466, 9.487, 20.869], [6.483, 0.716, 15.78], [8.662, 1.595, 24.073], [5.994, -0.29, 18.391], [10.482, 1.568, 20.478], [6.916, 0.3, 24.447], [1.904, 2.734, 19.534], [9.239, 7.842, 17.179], [1.654, 5.138, 20.266], [10.541, 2.457, 17.14], [4.357, 7.9, 16.809], [3.534, 4.306, 20.818], [3.295, 5.577, 15.919], [7.738, 6.607, 13.247], [2.093, 2.565, 13.485], [9.452, 5.263, 14.976], [7.251, 8.298, 18.256], [3.851, 3.249, 14.54], [5.905, 2.469, 18.325], [6.245, 2.647, 14.647], [10.154, 5.945, 17.022], [3.462, 6.023, 13.189], [3.93, 1.168, 19.879], [0.401, -0.275, 14.248], [5.501, 6.778, 14.551], [3.683, 9.161, 12.054], [1.308, -0.385, 18.849], [6.751, 4.471, 17.872]]}, "run_times": ["melt and quench of 2 cells with the learned potential PET-MAD, 64 runs (163 atoms): 1,997 to 6,034 s each on 4 vCPUs (AMD EPYC, Intel Xeon).", "r²SCAN relaxation, 128 runs (163 atoms): 150 to 2,032 s each on 16 vCPUs (AMD EPYC, Intel Xeon).", "HSE06 single point, 4 runs (163 atoms): 460 to 1,134 s each on 16 vCPUs (AMD EPYC, Intel Xeon)."]}